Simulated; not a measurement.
{"formula": "LaRuZn3", "space_group": "P2_1/m", "property": "orbital make-up of the electronic states", "method": {"name": "r²SCAN, with Löwdin's projections of the states", "program": "our DFT code", "known_error": "In our tests on 61 crystals, our DFT code and VASP agreed within 0.05 eV on a centre and 1 point on a share nine times in ten, but another choice of orbitals often changes a share by 10 to 60% of itself, and typically moves a centre by 0.1 eV, or by 0.3 for an early metal's d and 0.7 for a metal's p."}, "notes": ["Our DFT code projects the states on free atoms' orbitals, made orthogonal by Löwdin's method, and our own script averages over energy, so counts and shares are approximate.", "A shell's centre is the mean energy of the middle 80% of its filled states, over all its element's atoms, and its marks are the means around their 10% and 90% points. Its count includes its share of the bonds, so a formally empty shell has one too.", "In our tests against measurement (in arXiv:1505.05245 and arXiv:2007.11150), r²SCAN put the d states of Zn and Cd 1.6 to 3.2 eV too high.", "Energies are from the Fermi level, and states are counted down to −12 eV, or −17 for La 5d and Zn 3d. A shell may have gaps between its marks, so its centre is a mean and needn't be a level. Weight in a distant band can pull a mark far out, and the centre too.", "Densities of states are of both spins, and are converged to about 5%, except beside narrow peaks and in dips. Those at the Fermi level are averaged over about 0.1 eV, so beside a steep edge they take in its tail.", "The rest of the states lies in shells that aren't named, such as most elements' outer s, or in no orbital, as between the atoms. Most metals' empty p shells aren't projected on, so their neighbours' counts and shares take in part of that weight.", "The d shell of La is wide enough to take in part of the neighbours' states, so its weight in the filled states and at the Fermi level can be too high.", "The f shell of La is empty in the free atom, so its count is mixed in from other states, and its weight in the filled states and at the Fermi level depends much on the projection."], "values": {"filled_shells": {"La 5d": {"electrons_per_atom": 2.8, "centre_eV": -2.57, "lower_mark_eV": -6.2, "upper_mark_eV": -0.6}, "La 4f": {"electrons_per_atom": 0.3, "centre_eV": -1.52, "lower_mark_eV": -4.1, "upper_mark_eV": -0.3}, "Ru 4d": {"electrons_per_atom": 7.7, "centre_eV": -1.84, "lower_mark_eV": -3.6, "upper_mark_eV": -0.7}, "Zn 3d": {"electrons_per_atom": 10.0, "centre_eV": -7.51, "lower_mark_eV": -8.0, "upper_mark_eV": -7.1}}, "states_at_the_fermi_level_per_eV_per_atom": 0.46, "mean_states_per_eV_per_atom_in_ranges_from_the_fermi_level": {"−1.5 to 0 eV": 0.69, "−0.3 to 0 eV": 0.49, "0 to 0.3 eV": 0.47, "0 to 1.5 eV": 0.42}, "shares_at_the_fermi_level_percent": {"Ru 4d": 37, "La 5d": 21, "La 4f": 4, "Zn 3d": 1, "the rest": 37}, "states_at_the_fermi_level_per_eV_per_atom_of_its_element": {"La 5d": 0.47, "La 4f": 0.094, "Ru 4d": 0.85, "Zn 3d": 0.009}}, "structure": {"cell": {"a": 5.471, "b": 5.227, "c": 6.287, "beta": 94.18}, "sites": [["La", "2e", 0.136, 0.25, 0.2054], ["Ru", "2e", 0.8724, 0.25, 0.6526], ["Zn", "2e", 0.6022, 0.25, 0.9631], ["Zn", "4f", 0.3397, 0.0122, 0.6632]], "relaxed_in": "r²SCAN", "starting_structure": "a calculated one from the Alexandria database"}, "ground_state": {"method": "r²SCAN", "program": "our DFT code", "energy_above_hull_meV_per_atom": 85, "magnetic_order": "none"}, "notes_on_the_results": {"notes": ["Within 1.5 eV of the Fermi level the density of states, per eV and atom and averaged over about 0.1 eV, is highest (1.19) at −1.30 eV. It stays above half of that from −2.63 to −0.88 eV, which reaches beyond those 1.5 eV. Within 1.5 eV of the Fermi level it is lowest (0.35) at +0.85 eV."]}, "run_times": {"this_property": ["Our DFT code, r²SCAN single point with density of states (10 atoms, 294 k-points, 1,716-point k-mesh for the density of states): 42 s on 16 vCPUs (AMD EPYC)."]}}